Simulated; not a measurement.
{"formula": "Li2Sc2USe6", "space_group": "C2/m", "property": "effective masses", "method": {"name": "r²SCAN without spin–orbit coupling or phonons, as the bare bands' conductivity masses, averaged over each edge's carriers at 300 K", "program": "The DFT code and BoltzTraP2 26.3.1"}, "notes": ["A carrier's mass is the harmonic mean over directions.", "The distance to the next band is the least at one k-point, among the states within 0.1 eV of the edge.", "The masses are averaged over magnetic domains.", "The moments are held in their order, which a real crystal may have lost at 300 K. Another order, even of nearly the same energy, can halve or double a heavy mass.", "Values are capped at 50 mₑ. A heavier mass is only rough, and the interpolation's noise can make it far too light.", "In reality an actinide's 5f bands are much changed by spin–orbit coupling and by correlation, which are left out, so the figures for any edge that is made of them are only a rough guide.", "The remaining notes are on the crystal's structure and ground state.", "A partly filled 5f shell has several states in r²SCAN, and a calculation can end in one that is up to 0.1 eV per atom above the lowest, with another gap and another ranking of the magnetic orders.", "The ground state's moments on uranium are the spins alone, without the orbital moments that spin–orbit coupling brings. The real moments on uranium, and their order, may be quite different, or they may vanish.", "r²SCAN puts the filled 5f levels of uranium too high and the empty ones too low, so the real gap may be much wider than r²SCAN's.", "r²SCAN can choose the wrong magnetic order, or give one to a crystal that really has none."], "caution": "Some of these results are doubtful; see the notes after them.", "structure": {"cell": {"a": 6.822, "b": 11.926, "c": 6.826, "beta": 109.56}, "sites": [["Li", "4g", 0, 0.1678, 0], ["Sc", "4h", 0, 0.3332, 0.5], ["U", "2c", 0, 0, 0.5], ["Se", "4i", 0.2622, 0, 0.2586], ["Se", "8j", 0.2494, 0.1743, 0.7407]], "relaxed_in": "r²SCAN", "starting_structure": "a calculated one from the Alexandria database"}, "values": {"electron_mass_mₑ": 4.7, "electron_masses_by_direction_mₑ": {"along a": 3.1, "along b": 3.2, "normal to the ab plane": "over 50"}, "electron_density_of_states_mass_mₑ": 6.8, "effective_density_of_conduction_states_at_300_K_per_cm3": 4.5e+20, "distance_to_the_next_conduction_band_of_its_spin_eV": 0.16, "hole_mass_mₑ": 18, "hole_masses_by_direction_mₑ": {"along b": 11, "at 8° from the normal to the bc plane": 19, "at 8° from c": 41}, "hole_density_of_states_mass_mₑ": 14, "effective_density_of_valence_states_at_300_K_per_cm3": 1.3e+21, "distance_to_the_next_valence_band_of_its_spin_eV": 0.0}, "ground_state": {"method": "r²SCAN", "program": "dft", "energy_above_hull_meV_per_atom": 21, "magnetic_order": "antiferromagnetic"}, "notes_on_the_results": {"notes": ["Electrons: 3.13 mₑ along a, 3.16 along b and 120 normal to the ab plane, with a harmonic mean of 4.65. Their density-of-states mass, with all bands and valleys, is 6.81 mₑ. At the edge's own wavevector, the next band of its spin lies 0.32 eV higher. Among the states within 0.1 eV of the edge, that vertical distance falls to about 0.16 eV.", "The gap of these bands, 0.81 eV, is well under HSE06's, 2.20, so their edges may be other states than the real ones, or have other shapes.", "The magnetic cell is twice as large as the crystal's primitive cell. That folds the bands, so the next band can be the same one, brought from another wavevector.", "The remaining notes are on the crystal's structure and ground state.", "In its magnetic order, a distortion strains the crystal by up to 0.3%, which is averaged out in the structure that is given."], "on_the_method": {"known_error": "We have no test on magnets or on bands as narrow as its electrons' and holes', whose masses depend strongly on the functional, and whose real carriers often hop as small polarons."}}, "run_times": {"this_property": ["r²SCAN single point with band energies, 5 runs (22 atoms, 90 k-points, spin-polarised): from 91 s (bands at 1 k-point) to 4.3 min (bands at 320 k-points) on 16 vCPUs (Intel Xeon), summing to 15 min.", "BoltzTraP2, band interpolation and Boltzmann transport (22 atoms, 12 bands, 317 irreducible k-points): 4 s on 4 vCPUs (AMD EPYC).", "Together these used 4.0 vCPU-hours."]}}